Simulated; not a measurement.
{"title": "First ligand exchange, on hydroxylated anatase TiO₂(001), with 4.7 terminal OH per nm²: TiI₄ binds at O–H and loses I as HI", "sort": "first ligand exchange", "process": "Steps of this sort occur in a precursor's half-cycle of atomic layer deposition. These molecules and this surface are one of many combinations that were calculated for comparison, and need not be a working process.", "equation": "O–H* + TiI₄ → O–TiI₃* + HI", "notation": "A star marks what is bound to the surface.", "surface": "hydroxylated anatase TiO₂(001), with 4.7 terminal OH per nm²", "molecules": ["TiI₄, titanium tetraiodide", "HI, hydrogen iodide"], "series": [{"series": "on several surfaces: TiI₄ binds at X–H and loses I as HI", "what_changes": "the surface", "here": "hydroxylated anatase TiO₂(001), with 4.7 terminal OH per nm²"}, {"series": "on hydroxylated anatase TiO₂(001), with 4.7 terminal OH per nm²: TiL₄ binds at O–H and loses L as HL", "what_changes": "the ligand L", "here": "I"}, {"series": "on hydroxylated anatase TiO₂(001), with 4.7 terminal OH per nm²: TiI₄ loses one I after another, the first as it arrives from the gas", "what_changes": "the number of ligands already lost", "here": 0}], "method": {"slab": "The slab was cut from the bulk crystal, with 4 trilayers, of which the lowest 2 are held. Split water has opened every third row of its Ti–O–Ti bridges, at places that were sought with the learned potential PET-MAD and ranked in r²SCAN+rVV10. Its back has the same ending, which is held too. The cell has r²SCAN+rVV10's own lattice constants. The spacing of the opened rows is this cell's, and the slab leaves out the real clean face's reconstruction. One OH in six gives no hydrogen bond. For this record DFT relaxed all but the 63 held atoms of the slab's 126 (Ti₃₆H₁₂O₇₈), in a periodic cell of 11.33 by 11.33 Å at 90° (1.28 nm²) that is 27.5 Å high.", "dft": "Plane-wave PAW DFT in our DFT code, with a cutoff of 540 eV (around which the plane waves fade out), a 2×2 mesh of k-points shifted from Γ by 0.5 and 0.5 of a step, Gaussian smearing of 0.01 eV and a dipole correction. Each gas is one molecule in a box, at the same cutoff. Structures were converged on r²SCAN+rVV10's own forces, to 0.03 eV/Å unless a doubt says otherwise, by our optimiser, in which a learned potential only chooses the next point. Each energy is then a single point with a search for lower electronic states, magnetic ones included. The values in HSE06-D3(BJ), rev-vdW-DF2 and RPBE are such single points on r²SCAN+rVV10's structures, and not those methods' own minima or saddles. RPBE has no dispersion term, so can put a state that dispersion binds, as it does a large adsorbed molecule, far too high.", "search": "Paths were searched with the potential PET-MAD (PET-MAD-S 1.6, learned from r²SCAN without spin), with D3(BJ) added. From 26 choices of reacting atoms it relaxed 210 poses with the bonds half made, tried to climb from 36 of them to saddles, and drove the bonds from 20 other starts, and found 14 paths, repeats included. The choices were of these sorts: at an OH bonded to one Ti, with that group's own hydrogen; at an OH bonded to one Ti, with the proton of a neighbour, an OH bonded to one Ti; at an OH bonded to one Ti, with that group's own hydrogen, from a start that also touches an OH bonded to one Ti; at an OH bonded to one Ti, with that group's own hydrogen, from a start that also touches an O atom bonded to three Ti. A second learned potential made 161 further searches for saddles and relaxed 200 poses of the adsorbed gas. 8 of the lowest paths were then tried in DFT. The record gives one that runs downhill from the gas if there is one, and otherwise the lowest, preferring those without side reactions. Each saddle has a negative curvature in DFT, and was followed down on both sides. A lower path, or another reaction altogether, may exist. Any barrier between the gas and the path's start wasn't searched for in DFT.", "zero_point_terms": "They are harmonic, from the vibrations of 11 atoms at and around the reacting bonds, with all the others held. Each is for r²SCAN+rVV10's own states, and needn't suit a method whose value is between others.", "warnings": "The optimiser's points go through the program's interface for dynamics, which can warn of a trajectory's energy whenever the search jumps to an unrelated structure. A real change of electronic state at a given structure shows against its single point, and is then listed as a doubt."}, "known_errors": ["This sort of step missed our check against measurements. Against 4 measured apparent activation energies, of silanes with silica's OH and of water with Al–CH₃, with zero-point terms added, r²SCAN+rVV10 was off by 0.27 eV on average (31% of their mean size), and too low in 2. On the same structures the error was 0.26 eV (30%) in HSE06-D3(BJ), 0.28 eV (33%) in rev-vdW-DF2, 0.48 eV (56%) in RPBE. Of 5 differences over 0.3 eV between those cases, r²SCAN+rVV10 had the right sign in 3, and was off by 0.45 eV (55%) on average. One reference was measured in supercritical CO₂, and one is our slope through two measured rates. No barrier of a metal precursor, or on a nitride, was checked. As a rough test of energies, one molecule's ligand exchanges in r²SCAN+rVV10 released this share of a whole cycle's measured heat, which includes the film's condensation: 72% for Al₂O₃.", "In 97 random steps of this kind, searched with one potential, a second search with twice the tries found a path more than 0.1 eV lower, or one with no barrier, in 16, where barriers averaged 0.9 eV. Three slower ones hadn't ended, and neither search can find a mechanism that wasn't among its routes.", "On our structures, mostly of non-metals, VASP's single points repeated 133 of r²SCAN+rVV10's barriers to 0.008 eV on average (1% of their mean size), and 159 reaction energies to 0.012 eV (1%). A finer k-mesh moved such values by under 0.01 eV on average (under 1%), and by 0.17 eV at most.", "Energies are electronic ones, extrapolated to no smearing, with no zero-point, thermal or entropy terms and no spin–orbit coupling. They hold for this slab and coverage, and the slab's size wasn't varied for this case."], "doubts": ["Some of these results are doubtful; see the notes after them."], "reacting_bonds": {"site_and_mechanism": "at an OH bonded to one Ti, with that group's own hydrogen", "bonds_to_form": ["H122–I129", "Ti127–O119"], "bonds_to_break": ["O119–H122"], "bonds_free_to_break_or_stay": ["Ti127–I129"]}, "outcome": "Two saddles were found on the path. The path's largest rise is from intermediate 1 to the products apart.", "values": [{"quantity": "barrier"}, {"quantity": "saddle's energy from the gas", "definition": "The energy of saddle 1 less that of the reactants apart. It's negative where the saddle lies below the gas's level. In RPBE, another of the path's saddles or minima gives a larger value, which is the one given.", "eV": {"r²SCAN+rVV10": -0.44, "HSE06-D3(BJ)": -0.73, "rev-vdW-DF2": -0.19, "RPBE": 1.22}, "agreement": "The slab's 3 methods with dispersion agree on the sign, and span 0.54 eV, or 123% of r²SCAN+rVV10's value. RPBE, without dispersion, has the opposite sign to r²SCAN+rVV10.", "zero_point_term_to_add_eV": {"r²SCAN+rVV10": -0.02}}, {"quantity": "reverse barrier, out of an earlier well"}, {"quantity": "largest rise"}, {"quantity": "adsorption energy", "definition": "The energy of the adsorbed complex less that of the reactants apart. It's negative where the gas binds. The value includes a change of the surface's own, in which O116–H121 parted. Only places near the reacting sites were searched.", "eV": {"r²SCAN+rVV10": -1.03, "HSE06-D3(BJ)": -1.58, "rev-vdW-DF2": -0.73, "RPBE": 0.48}, "agreement": "The slab's 3 methods with dispersion agree on the sign, and span 0.85 eV, or 83% of r²SCAN+rVV10's value. RPBE, without dispersion, has the opposite sign to r²SCAN+rVV10.", "zero_point_term_to_add_eV": {"r²SCAN+rVV10": 0.02}}, {"quantity": "reaction energy", "definition": "The energy of the products apart less that of the reactants apart. It's negative where the step releases energy. The surface after was relaxed from this path's end, and may not be in its lowest form.", "eV": {"r²SCAN+rVV10": -0.21, "HSE06-D3(BJ)": -0.48, "rev-vdW-DF2": -0.1, "RPBE": 0.52}, "agreement": "The slab's 3 methods with dispersion agree on the sign, and span 0.38 eV, or 181% of r²SCAN+rVV10's value. RPBE, without dispersion, has the opposite sign to r²SCAN+rVV10.", "zero_point_term_to_add_eV": {"r²SCAN+rVV10": -0.14}}, {"quantity": "reaction energy to the lowest product found", "definition": "The same equation's energy, to the lowest product of a separate search over sites and conformers, which a learned potential proposed and DFT relaxed. No path to that product was calculated. This case's series take this value. Its route or site, before it relaxed: at an OH bonded to one Ti, with that group's own hydrogen, from a start that also touches an OH bonded to one Ti. In it O116 is bonded to H121, Ti105 and Ti127; O123 is bonded to Ti106 and Ti127; Ti127 is bonded to O123, O116, I130, I131 and I128.", "eV": {"r²SCAN+rVV10": -0.57, "HSE06-D3(BJ)": -0.9, "rev-vdW-DF2": -0.39, "RPBE": 0.41}, "agreement": "The slab's 3 methods with dispersion agree on the sign, and span 0.51 eV, or 89% of r²SCAN+rVV10's value. RPBE, without dispersion, has the opposite sign to r²SCAN+rVV10."}, {"quantity": "reaction energy before anything leaves", "definition": "The energy of the path's end less that of the reactants apart.", "eV": {"r²SCAN+rVV10": -0.67, "HSE06-D3(BJ)": -1.06, "rev-vdW-DF2": -0.5, "RPBE": 0.63}, "agreement": "The slab's 3 methods with dispersion agree on the sign, and span 0.56 eV, or 84% of r²SCAN+rVV10's value. RPBE, without dispersion, has the opposite sign to r²SCAN+rVV10.", "zero_point_term_to_add_eV": {"r²SCAN+rVV10": -0.12}}, {"quantity": "desorption energy of what leaves", "definition": "The energy of the products apart less that of the path's end. It includes the surface's relaxation afterwards, and no barrier to it was searched for.", "eV": {"r²SCAN+rVV10": 0.46, "HSE06-D3(BJ)": 0.58, "rev-vdW-DF2": 0.4, "RPBE": -0.11}, "agreement": "The slab's 3 methods with dispersion agree on the sign, and span 0.18 eV, or 39% of r²SCAN+rVV10's value. RPBE, without dispersion, has the opposite sign to r²SCAN+rVV10.", "zero_point_term_to_add_eV": {"r²SCAN+rVV10": -0.03}}], "notes": ["The first search's path had its top at -0.44 eV from the reactants apart in r²SCAN+rVV10, and a saddle at which none of the step's bonds was clearly changing. So the search was repeated from another seed. That gave a path whose saddles and end reach -0.41 eV, and whose last energy, with any further reactions, is -0.56 eV. It was less sound or not clearly better, so this record gives the first. The first's last energy is -0.21 eV."], "states": {"about": "All of these are r²SCAN+rVV10's, unless a key names another method. An atom's number is its place in the cell, and a bonded neighbour is any atom within about 1.3 times the sum of the covalent radii, which at a saddle can be a mere contact. Energies count from the surface before the step, with any arriving gas far away. An imaginary wavenumber is from DFT's curvature along a direction that the optimiser's model gave, so its size is a lower limit. Stiff vibrations are the harmonic ones above 1300 cm⁻¹, of the atoms around the reacting bonds alone. A slab's gap and edges are those of the whole thin slab at its k-points, surface states and underside included, so they aren't the material's own. Those points omit Γ, so they can overstate even the slab's gap, and serve only to compare states. Where a molecule has no bound empty level, its LUMO is a state of its box. The dipole is the whole cell's, and is positive where its positive end is on top.", "in_order": [{"state": "the surface before the step", "is": "a minimum", "lengths_Å": {"O119–H122": 0.99}, "stiff_vibrations_per_cm": [3005, 3107], "bonded_neighbours_Å": {"O119": "H122 0.99, Ti108 1.75", "H122": "O119 0.99"}, "bader_charges_e": {"O119": -1.13, "H122": 0.65}, "gap_eV": {"r²SCAN+rVV10": 3.1, "HSE06-D3(BJ)": 4.25}, "band_edges_from_the_vacuum_eV": {"r²SCAN+rVV10": {"highest_filled": -8.0, "lowest_empty": -4.9}, "HSE06-D3(BJ)": {"highest_filled": -8.79, "lowest_empty": -4.54}}, "dipole_e_Å": 0.01}, {"state": "the arriving gas", "is": "a molecule of TiI₄", "lengths_Å": {"Ti127–I129": 2.54}, "bonded_neighbours_Å": {"Ti127": "I131 2.54, I129 2.54, I130 2.54, I128 2.54", "I129": "Ti127 2.54"}, "bader_charges_e": {"Ti127": 1.68, "I129": -0.42}, "homo_lumo_gap_eV": {"r²SCAN+rVV10": 2.63, "HSE06-D3(BJ)": 3.38}}, {"state": "the adsorbed complex", "is": "a minimum off the path, the lowest that was found with the gas whole, which may lie at another site", "energy_eV": -1.03, "lengths_Å": {"Ti127–I129": 2.75, "Ti127–O116": 1.77, "Ti127–Ti105": 3.4}, "stiff_vibrations_per_cm": [3172, 3528], "bonded_neighbours_Å": {"Ti105": "O113 1.77, O116 1.83, O96 1.95, O93 1.95, O87 2.03", "O116": "Ti127 1.77, Ti105 1.83", "Ti127": "O116 1.77, I128 2.68, I130 2.68, I129 2.75, I131 2.75", "I129": "Ti127 2.75"}, "bader_charges_e": {"Ti105": 2.32, "O116": -1.08, "Ti127": 1.88, "I129": -0.51, "sum over the atoms from the gas": -0.14}, "gap_eV": {"r²SCAN+rVV10": 0.53, "HSE06-D3(BJ)": 1.23}, "dipole_e_Å": -0.68, "other_bonds_since_the_reactants": "O116–Ti127 and H121–O123 formed, and O116–H121 parted"}, {"state": "the path's start", "is": "a minimum", "energy_eV": -0.82, "lengths_Å": {"H122–I129": 2.79, "Ti127–O119": 1.93, "O119–H122": 0.99, "Ti127–I129": 2.67}, "other_bonds_since_the_reactants": "Ti101–I128 formed"}, {"state": "saddle 1", "is": "a saddle", "energy_eV": -0.44, "lengths_Å": {"H122–I129": 2.33, "Ti127–O119": 1.89, "O119–H122": 1.01, "Ti127–I129": 3.48}, "angles_deg": {"O119–H122–I129": 149, "Ti127–I129–H122": 42, "H122–O119–Ti127": 103, "I129–Ti127–O119": 67}, "imaginary_wavenumber_per_cm": 50, "stiff_vibrations_per_cm": [2898, 2916], "bonded_neighbours_Å": {"O119": "H122 1.01, Ti127 1.89, Ti108 2.02", "H122": "O119 1.01", "Ti127": "O119 1.89, I130 2.54, I131 2.54, I128 2.63", "I129": "none"}, "bader_charges_e": {"O119": -1.24, "H122": 0.6, "Ti127": 1.83, "I129": -0.62}, "gap_eV": {"r²SCAN+rVV10": 1.12, "HSE06-D3(BJ)": 1.82}, "dipole_e_Å": -0.28, "other_bonds_since_the_reactants": "Ti101–I128 and Ti108–O118 formed"}, {"state": "intermediate 1", "is": "a minimum", "energy_eV": -1.71, "lengths_Å": {"H122–I129": 2.48, "Ti127–O119": 1.93, "O119–H122": 0.98, "Ti127–I129": 5.13}, "stiff_vibrations_per_cm": [2915, 3304], "bonded_neighbours_Å": {"O119": "H122 0.98, Ti127 1.93, Ti108 1.98", "H122": "O119 0.98", "Ti127": "O112 1.93, O119 1.93, I131 2.56, I130 2.60, I128 2.70", "I129": "Ti104 2.79"}, "bader_charges_e": {"O119": -1.23, "H122": 0.61, "Ti127": 1.94, "I129": -0.53}, "gap_eV": {"r²SCAN+rVV10": 1.46, "HSE06-D3(BJ)": 2.2}, "dipole_e_Å": -0.28, "other_bonds_since_the_reactants": "Ti101–I128, Ti104–I129, Ti108–O118 and O112–Ti127 formed"}, {"state": "saddle 2", "is": "a saddle", "energy_eV": -0.56, "lengths_Å": {"H122–I129": 1.63, "Ti127–O119": 1.73, "O119–H122": 2.13, "Ti127–I129": 4.85}, "angles_deg": {"O119–H122–I129": 164, "Ti127–I129–H122": 9, "H122–O119–Ti127": 114, "I129–Ti127–O119": 41}, "imaginary_wavenumber_per_cm": 48, "stiff_vibrations_per_cm": [2123, 2987], "bonded_neighbours_Å": {"O119": "Ti127 1.73, Ti108 1.94", "H122": "I129 1.63", "Ti127": "O119 1.73, I131 2.56, I130 2.56, I128 2.68", "I129": "H122 1.63, Ti104 3.29"}, "bader_charges_e": {"O119": -1.08, "H122": 0.03, "Ti127": 1.87, "I129": 0.03}, "gap_eV": {"r²SCAN+rVV10": 2.01, "HSE06-D3(BJ)": 2.75}, "dipole_e_Å": -0.04, "other_bonds_since_the_reactants": "Ti101–I128, Ti104–I129 and Ti108–O118 formed"}, {"state": "the path's end", "is": "a minimum", "energy_eV": -0.67, "lengths_Å": {"H122–I129": 1.64, "Ti127–O119": 1.7, "O119–H122": 3.46, "Ti127–I129": 4.86}, "stiff_vibrations_per_cm": [2072, 2992], "bonded_neighbours_Å": {"O119": "Ti127 1.70, Ti108 1.95", "H122": "I129 1.64", "Ti127": "O119 1.70, I130 2.56, I131 2.58, I128 2.64", "I129": "H122 1.64"}, "bader_charges_e": {"O119": -1.07, "H122": -0.02, "Ti127": 1.87, "I129": 0.02}, "gap_eV": {"r²SCAN+rVV10": 2.21, "HSE06-D3(BJ)": 2.96}, "dipole_e_Å": 0.04, "other_bonds_since_the_reactants": "Ti101–I128 formed"}, {"state": "the surface after the step", "is": "a minimum", "lengths_Å": {"Ti127–O119": 1.71}, "stiff_vibrations_per_cm": [3029], "bonded_neighbours_Å": {"O119": "Ti127 1.71, Ti108 1.92", "Ti127": "O119 1.71, I130 2.56, I131 2.56, I128 2.64"}, "bader_charges_e": {"O119": -1.07, "Ti127": 1.87}, "gap_eV": {"r²SCAN+rVV10": 2.03, "HSE06-D3(BJ)": 2.78}, "band_edges_from_the_vacuum_eV": {"r²SCAN+rVV10": {"highest_filled": -6.99, "lowest_empty": -4.96}, "HSE06-D3(BJ)": {"highest_filled": -7.38, "lowest_empty": -4.6}}, "dipole_e_Å": -0.03, "other_bonds_since_the_reactants": "Ti101–I128 formed"}, {"state": "the leaving gas", "is": "a molecule of HI", "lengths_Å": {"H122–I129": 1.61}, "stiff_vibrations_per_cm": [2319], "bonded_neighbours_Å": {"H122": "I129 1.61", "I129": "H122 1.61"}, "bader_charges_e": {"H122": -0.06, "I129": 0.06}, "homo_lumo_gap_eV": {"r²SCAN+rVV10": 5.61, "HSE06-D3(BJ)": 6.19}}]}, "structures": {"about": "Positions in Å of the reacting groups and the atoms that hold them, with the vacuum along +z. The slab is periodic in its plane, so two bonded atoms may be printed a cell apart. The minima and saddles are r²SCAN+rVV10's.", "the path's start": "Ti101 7.54 9.54 15.48; Ti104 7.57 12.97 15.34; Ti108 7.54 5.91 15.44; O119 7.75 5.59 17.43; H122 7.77 15.93 17.40; Ti127 8.34 6.21 19.16; I128 7.52 8.96 18.26; I129 9.02 15.02 19.72; I130 6.61 6.48 21.03; I131 10.61 7.26 19.73", "saddle 1": "Ti101 7.54 9.52 15.37; Ti104 7.58 12.99 15.34; Ti108 7.55 5.89 15.47; O119 7.81 5.57 17.45; H122 7.96 15.90 17.58; Ti127 8.15 6.27 19.17; I128 7.82 8.83 18.66; I129 8.53 14.14 18.99; I130 6.34 5.80 20.88; I131 10.49 6.25 20.16", "the path's end": "Ti101 7.54 9.54 15.37; Ti104 7.56 12.99 15.34; Ti108 7.55 5.90 15.51; O119 7.46 5.71 17.45; H122 8.73 14.57 19.53; Ti127 7.45 6.47 18.98; I128 7.34 9.08 18.56; I129 8.38 13.03 19.10; I130 5.38 5.65 20.24; I131 9.62 5.77 20.19"}, "notes_on_the_results": {"doubts": ["By the adsorbed complex, O116–H121 parted too. The equation doesn't show that, and the energies include it.", "At saddle 2 none of the step's own bonds is clearly forming or breaking: each is either well beyond a bond's length or little changed by the unstable mode, in which Ti127 moves most. So it's either a very loose saddle or that of another motion on the way, such as a group's turning. Values that rest on it are this path's, and a better path may lie lower.", "The barrier counts from a well 0.69 eV below the whole adsorbed gas, in which a ligand has passed to the surface (Ti104–I129 formed). It isn't that of a direct exchange."]}, "run_times": ["search for the step's paths with the learned potential PET-MAD and D3(BJ), 2 runs (131 atoms): 7,593 to 13,194 s each on 16 vCPUs (AMD EPYC).", "first guesses at the step's saddles with the learned potential PET-MAD and D3(BJ), 2 runs (131 atoms): 795 to 1,080 s each on 16 vCPUs (AMD EPYC, Intel Xeon).", "searches for saddles and their ends with a learned potential, and not DFT, 6 runs (131 atoms): 11 to 509 s each on one shared H100.", "turning groups about their bonds, with no energies, 2 runs: 2 s each on 4 vCPUs (Intel Xeon).", "relaxations with a learned potential, and not DFT, 3 runs (129 to 131 atoms): 22 to 46 s each on one shared H100.", "checks of the proposed structures with the learned potential PET-MAD and D3(BJ), 3 runs (131 atoms): 124 to 791 s each on 8 vCPUs (AMD EPYC, Intel Xeon).", "r²SCAN+rVV10 relaxation in our DFT code, with the learned potential PET-MAD choosing the steps, 16 runs (126 to 131 atoms): 74 to 927 s each on 16 vCPUs (AMD EPYC, Intel Xeon).", "r²SCAN+rVV10 single point in our DFT code, with a search for lower electronic states, 27 runs (126 to 131 atoms): 214 to 1,073 s each on 16 vCPUs (AMD EPYC, AMD EPYC 9755, Intel Xeon, Intel Xeon 6975P-C).", "r²SCAN+rVV10 relaxation of a molecule in our DFT code, with the learned potential PET-MAD choosing the steps, 3 runs (2 to 5 atoms): 15 to 42 s each on 8 vCPUs (AMD EPYC, Intel Xeon).", "r²SCAN+rVV10 single point of a molecule in our DFT code, with a search for lower electronic states, 3 runs (2 to 5 atoms): 35 to 99 s each on 8 vCPUs (Intel Xeon).", "r²SCAN+rVV10 search for saddles and their ends in our DFT code, with the learned potential PET-MAD choosing the steps, 2 runs (131 atoms): 10,185 to 18,480 s each on 16 vCPUs (AMD EPYC, Intel Xeon).", "search for the lowest product with the learned potential PET-MAD and D3(BJ) (131 atoms): 805 s on 16 vCPUs (AMD EPYC).", "relaxations with the learned potential PET-MAD and D3(BJ) (129 atoms): 126 s on 16 vCPUs (Intel Xeon).", "rev-vdW-DF2 single point in our DFT code, with a search for lower electronic states, 2 runs (126 to 129 atoms): 97 to 577 s each on 16 vCPUs (AMD EPYC, Intel Xeon).", "RPBE single point in our DFT code, with a search for lower electronic states, 2 runs (126 to 129 atoms): 88 to 141 s each on 16 vCPUs (AMD EPYC).", "HSE06-D3(BJ) single point in our DFT code, with a search for lower electronic states (129 atoms): 36 s on one H100.", "rev-vdW-DF2 single point of a molecule in our DFT code, with a search for lower electronic states, 3 runs (2 to 5 atoms): 14 to 26 s each on 8 vCPUs (AMD EPYC 9755, Intel Xeon).", "RPBE single point of a molecule in our DFT code, with a search for lower electronic states, 3 runs (2 to 5 atoms): 8 to 12 s each on 8 vCPUs (AMD EPYC 9755, Intel Xeon).", "HSE06-D3(BJ) single point of a molecule in our DFT code, with a search for lower electronic states (5 atoms): 10 s on one H100.", "HSE06-D3(BJ) single point of a molecule in our DFT code, with a search for lower electronic states, 2 runs (2 atoms): 22 to 25 s each on 8 vCPUs (Intel Xeon).", "HSE06-D3(BJ) single point in our DFT code, with a search for lower electronic states (126 atoms): 38 s on one H200.", "rev-vdW-DF2 single points on 6 structures in our DFT code, with a search for lower electronic states (131 atoms): 1,405 s on 16 vCPUs (Intel Xeon).", "RPBE single points on 6 structures in our DFT code, with a search for lower electronic states (131 atoms): 1,310 s on 16 vCPUs (Intel Xeon).", "HSE06-D3(BJ) single points on 6 structures in our DFT code, with a search for lower electronic states (131 atoms): 217 s on one H100.", "r²SCAN+rVV10 force constants by finite differences in our DFT code, 13 runs (126 to 131 atoms): 865 to 4,604 s each on 16 vCPUs (AMD EPYC, Intel Xeon).", "r²SCAN+rVV10 force constants by finite differences in our DFT code, 3 runs (2 to 5 atoms): 33 to 229 s each on 8 vCPUs (Intel Xeon).", "rev-vdW-DF2 single points on 5 structures in our DFT code, with a search for lower electronic states (131 atoms): 2,110 s on 16 vCPUs (Intel Xeon).", "RPBE single points on 5 structures in our DFT code, with a search for lower electronic states (131 atoms): 1,019 s on 16 vCPUs (Intel Xeon).", "HSE06-D3(BJ) single points on 5 structures in our DFT code, with a search for lower electronic states (131 atoms): 202 s on one H100."]}